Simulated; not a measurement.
{"formula": "Rb2Na2ZrTe4", "space_group": "C222", "property": "orbital make-up of the electronic states", "method": {"name": "r²SCAN+rVV10, with Löwdin's projections of the states", "program": "our DFT code", "known_error": "In our tests on 61 crystals, our DFT code and VASP agreed within 0.05 eV on a centre and 1 point on a share nine times in ten, but another choice of orbitals often changes a share by 10 to 60% of itself, and typically moves a centre by 0.1 eV, or by 0.3 for an early metal's d and 0.7 for a metal's p."}, "notes": ["Our DFT code projects the states on free atoms' orbitals, made orthogonal by Löwdin's method, and our own script averages over energy, so counts and shares are approximate.", "A shell's centre is the mean energy of the middle 80% of its filled states, over all its element's atoms, and its marks are the means around their 10% and 90% points. Its count includes its share of the bonds, so a formally empty shell has one too.", "Energies are from the valence-band top, and states are counted down to −17 eV. A shell may have gaps between its marks, so its centre is a mean and needn't be a level. Weight in a distant band can pull a mark far out, and the centre too.", "The shares of the highest filled and the lowest empty state are means over any states that are degenerate with them. Those within 0.3 eV can differ, since a flatter band nearby can outweigh that state.", "The rest of the states lies in shells that aren't named, such as most elements' outer s, or in no orbital, as between the atoms. Most metals' empty p shells aren't projected on, so their neighbours' counts and shares take in part of that weight.", "These states are calculated without spin–orbit coupling, which would split Rb 4p and Te 5p.", "The remaining notes are on the crystal's structure and ground state.", "The gap in r²SCAN+rVV10 is typically 20 to 30% too narrow, by our tests."], "values": {"filled_shells": {"Rb 4p": {"electrons_per_atom": 6.0, "centre_eV": -11.42, "lower_mark_eV": -11.5, "upper_mark_eV": -11.4}, "Zr 4d": {"electrons_per_atom": 2.9, "centre_eV": null, "lower_mark_eV": null, "upper_mark_eV": -1.2}, "Te 5s": {"electrons_per_atom": 1.8, "centre_eV": -9.95, "lower_mark_eV": -10.2, "upper_mark_eV": -9.5}, "Te 5p": {"electrons_per_atom": 4.9, "centre_eV": -1.49, "lower_mark_eV": -2.4, "upper_mark_eV": -0.5}}, "shares_within_0.3_eV_of_the_valence_band_top_percent": {"Te 5p": 96, "Zr 4d": 1, "Te 5s": 1, "the rest": 2}, "shares_within_0.3_eV_of_the_conduction_band_bottom_percent": {"Zr 4d": 70, "Te 5p": 17, "Te 5s": 1, "the rest": 13}, "shares_of_the_highest_filled_state_percent": {"Te 5p": 98, "the rest": 1}, "shares_of_the_lowest_empty_state_percent": {"Zr 4d": 68, "Te 5p": 10, "Te 5s": 2, "the rest": 19}}, "structure": {"cell": {"a": 7.065, "b": 14.867, "c": 7.008}, "sites": [["Rb", "4k", 0.25, 0.25, 0.2534], ["Na", "2a", 0, 0, 0], ["Na", "2c", 0.5, 0, 0.5], ["Zr", "2b", 0, 0.5, 0], ["Te", "8l", 0.2193, 0.3868, 0.78]], "relaxed_in": "r²SCAN+rVV10", "starting_structure": "a calculated one, made by putting other elements into a structure from the Materials Project or the Crystallography Open Database and relaxing it with the learned potential PET-OMat"}, "ground_state": {"method": "r²SCAN+rVV10", "program": "our DFT code", "energy_above_hull_meV_per_atom": 60, "magnetic_order": "none"}, "notes_on_the_results": {"notes": ["Part of Zr 4d lies far down, among the s bands, which pull its lower mark down to −5.4 eV, and can pull its centre too, which comes out at −1.74 eV, so neither is given as a value.", "The highest energy at which Rb 4p holds most of the states is −11.36 eV, and the next band begins 0.95 eV above that."]}, "run_times": {"this_property": ["Our DFT code, r²SCAN+rVV10 single point with density of states (9 atoms, 4×4×4 k-mesh, 648-point k-mesh for the density of states): 24 s on 16 vCPUs (AMD EPYC)."]}}